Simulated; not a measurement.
{"formula": "WCo8", "space_group": "I4/mmm", "property": "orbital make-up of the electronic states", "method": {"name": "r²SCAN, with Löwdin's projections of the states", "program": "our DFT code", "known_error": "In our tests on 61 crystals, our DFT code and VASP agreed within 0.05 eV on a centre and 1 point on a share nine times in ten, but another choice of orbitals often changes a share by 10 to 60% of itself, and typically moves a centre by 0.1 eV, or by 0.3 for an early metal's d and 0.7 for a metal's p."}, "notes": ["Our DFT code projects the states on free atoms' orbitals, made orthogonal by Löwdin's method, and our own script averages over energy, so counts and shares are approximate.", "A shell's centre is the mean energy of the middle 80% of its filled states, over all its element's atoms, and its marks are the means around their 10% and 90% points. Its count includes its share of the bonds, so a formally empty shell has one too.", "Energies are from the Fermi level, and states are counted down to −12 eV, or −17 for W 5d. A shell may have gaps between its marks, so its centre is a mean and needn't be a level. Weight in a distant band can pull a mark far out, and the centre too.", "Densities of states are of both spins, and are converged to about 5%, except beside narrow peaks and in dips. Those at the Fermi level are averaged over about 0.1 eV, so beside a steep edge they take in its tail.", "The rest of the states lies in shells that aren't named, such as most elements' outer s, or in no orbital, as between the atoms. Most metals' empty p shells aren't projected on, so their neighbours' counts and shares take in part of that weight.", "These states are calculated without spin–orbit coupling, which would split W 5d.", "The remaining notes are on the crystal's structure and ground state.", "r²SCAN puts the magnetic metals Cr, Fe and Co too low in energy beside many of their compounds, so one that has been made can seem unstable, most of all where that element is among its competing phases.", "r²SCAN can give a metal moments that are too large, or that the real one lacks, and can choose the wrong order."], "values": {"filled_shells": {"W 5d": {"electrons_per_atom": 5.2, "centre_eV": -3.68, "lower_mark_eV": -5.8, "upper_mark_eV": -0.7}, "Co 3d": {"electrons_per_atom": 7.8, "centre_eV": -2.9, "lower_mark_eV": -5.0, "upper_mark_eV": -1.0}}, "states_at_the_fermi_level_per_eV_per_atom": 0.99, "mean_states_per_eV_per_atom_in_ranges_from_the_fermi_level": {"−1.5 to 0 eV": 0.98, "−0.3 to 0 eV": 0.78, "0 to 0.3 eV": 1.32, "0 to 1.5 eV": 1.17}, "shares_at_the_fermi_level_percent": {"Co 3d": 76, "W 5d": 14, "the rest": 10}, "states_at_the_fermi_level_per_eV_per_atom_of_its_element": {"W 5d": 1.24, "Co 3d": 0.85}}, "structure": {"cell": {"a": 7.55, "c": 3.564}, "sites": [["W", "2a", 0, 0, 0], ["Co", "8h", 0.3292, 0.3292, 0], ["Co", "8i", 0.3384, 0, 0]], "relaxed_in": "r²SCAN", "starting_structure": "a calculated one from the Alexandria database"}, "ground_state": {"method": "r²SCAN", "program": "our DFT code", "energy_above_hull_meV_per_atom": 148, "magnetic_order": "ferromagnetic"}, "notes_on_the_results": {"notes": ["Within 1.5 eV of the Fermi level the density of states, per eV and atom and averaged over about 0.1 eV, is highest (1.86) at the lower end of that range. Within 1.5 eV of the Fermi level it is lowest (0.58) at −0.65 eV."]}, "run_times": {"this_property": ["Our DFT code, r²SCAN single point with density of states (9 atoms, 11×11×11 k-mesh, 20×20×20 k-mesh for the density of states, spin-polarised): 2.2 min on 16 vCPUs (Intel Xeon)."]}}